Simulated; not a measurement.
{"formula": "Ti4ZnSnC2", "space_group": "P-6m2", "property": "relaxed structure and formation energy", "method": {"name": "r²SCAN", "program": "dft", "known_error": "On alloys and other crystals with few anions or none in our tests, it missed measured formation enthalpies by 0.05 eV per atom and volumes by 1.5% on average. Its competing phases and elements may have used any of our builds. Put on one zero, their energies agreed within 0.13 meV per atom in nine of ten, but about one magnetic run in fifty ended in another state."}, "notes": ["A learned potential took the relaxation's first steps, and DFT finished it. No distortion of lower symmetry was looked for, except any that an order of spins or orbitals brings, so the crystal may be unstable against one.", "The values with spin–orbit coupling rest on a further run, with no atom moved. All the others leave it out.", "The hull is built from a list of measured and predicted phases of these elements, in the same method. Most of those were relaxed by a learned potential and then loosely by DFT, which in a few left the potential's cell as it was.", "In our tests the cohesive energies of 22 transition metals missed by 0.4 eV per atom on average, and a compound carries its elements' errors in proportion.", "The states at the Fermi level are averaged over about 0.1 eV.", "A label such as Ti1 counts that element's sites, in the structure's order.", "Our list of phases has no other structure of this formula, so none was compared.", "r²SCAN puts grey tin, the reference for Sn, about 0.1 eV per atom too far below white tin, the metal (against the real difference in Mehl et al., arXiv:2010.07168). So a metal's formation energy can be about 0.1 eV too high for each Sn atom, as our fit to measured intermetallics also finds, with a wide scatter. That changes its energy above the hull only where elemental Sn is a competing phase."], "structure": {"cell": {"a": 3.109, "c": 13.662}, "sites": [["Ti", "2g", 0, 0, 0.3282], ["Ti", "2h", "1/3", "2/3", 0.1628], ["Zn", "1a", 0, 0, 0], ["Sn", "1d", "1/3", "2/3", 0.5], ["C", "2i", "2/3", "1/3", 0.2454]], "relaxed_in": "r²SCAN", "before_relaxation": {"source": "a calculated one from the Open Quantum Materials Database", "space_group": "P-6m2", "cell": {"a": 3.119, "c": 13.703}, "sites": [["Ti", "2g", 0, 0, 0.3286], ["Ti", "2h", "1/3", "2/3", 0.1631], ["Zn", "1a", 0, 0, 0], ["Sn", "1d", "1/3", "2/3", 0.5], ["C", "2i", "2/3", "1/3", 0.2455]]}}, "values": {"formation_energy_eV_per_atom": -0.71, "energy_above_hull_meV_per_atom": 35, "cohesive_energy_eV_per_atom": 5.55, "band_gap_eV": 0.0, "states_at_fermi_level_per_eV_per_atom": 0.32, "unenhanced_sommerfeld_coefficient_mJ_per_K2_per_mol_of_atoms": 0.76, "density_g_per_cm3": 5.8, "volume_Å3_per_atom": 14.29, "magnetic_order": "none", "formation_energy_with_spin_orbit_eV_per_atom": -0.71, "band_gap_with_spin_orbit_eV": 0.0, "states_at_fermi_level_with_spin_orbit_per_eV_per_atom": 0.32, "dimensions_of_bonding": 3, "is_polar": false, "nearest_neighbours_Å": {"Ti–C": 2.12, "Ti–Zn": 2.86, "Ti–Sn": 2.95}, "neighbours": {"Ti1": "3 C at 2.12 Å, 9 Ti (3 at 2.89 and 6 at 3.11 Å) and 3 Sn at 2.95 Å", "Ti2": "3 C at 2.12 Å, 3 Zn at 2.86 Å and 9 Ti (3 at 2.89 and 6 at 3.11 Å)", "Zn": "6 Ti at 2.86 Å and 6 Zn at 3.11 Å [anticuboctahedron]", "Sn": "6 Ti at 2.95 Å and 6 Sn at 3.11 Å [anticuboctahedron]", "C": "6 Ti at 2.12 Å [CTi₆ octahedron, angles 86 to 94°]"}, "lowest_mixture_of_other_formulas": [{"formula": "Ti3SnC2", "space_group": "P6_3/mmc", "share_of_atoms": 0.5, "formation_energy_eV_per_atom": -0.892, "structure_is_from": "the Materials Project"}, {"formula": "Ti3Zn3C", "space_group": "Fd-3m", "share_of_atoms": 0.292, "formation_energy_eV_per_atom": -0.521, "structure_is_from": "the Materials Project"}, {"formula": "Ti3SnC", "space_group": "Cmcm", "share_of_atoms": 0.208, "formation_energy_eV_per_atom": -0.708, "structure_is_from": "Alexandria"}], "energy_above_that_mixture_meV_per_atom": 35}, "notes_on_the_results": {"notes": ["Through its 3 C, each Ti shares edges with 3 Ti, and corners with 9 Ti (Ti–C–Ti 94 to 180°). That count leaves out Zn and Sn.", "The formation energy is relative to ω-Ti (lower in r²SCAN than its usual form), hcp Zn, grey Sn and graphite.", "No lower state came from starting with parallel spins."]}, "run_times": {"relaxation_and_ground_state": ["The learned potential PET-MAD, first guess at the structure, which DFT may not use (8 atoms): 10 s on 4 vCPUs (Intel Xeon).", "r²SCAN single point, 5 runs (8 atoms): from 8 s (363 k-points, light settings) to 22 s (1,024 k-points) on 4 vCPUs (AMD EPYC), summing to 74 s.", "r²SCAN relaxation (8 atoms, 432 k-points, 6 steps): 24 s on 4 vCPUs (AMD EPYC).", "r²SCAN single point with band energies (8 atoms, 507 k-points, bands at 164 k-points): 26 s on 4 vCPUs (AMD EPYC).", "r²SCAN single point with density of states (8 atoms, 300 k-points, 2,400-point k-mesh for the density of states): 16 s on 4 vCPUs (AMD EPYC).", "r²SCAN+SOC single point with density of states (8 atoms, 300 k-points, 2,400-point k-mesh for the density of states): 24 s on 16 vCPUs (AMD EPYC).", "Together these used 16 vCPU-minutes."]}}